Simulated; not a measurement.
{"formula": "KSc(CO3)2", "space_group": "R-3", "property": "Bader charges", "method": {"name": "r²SCAN, with Bader's analysis of the density", "program": "our DFT code", "known_error": "In our tests on over 100 crystals, our DFT code's and VASP's mean charges of an element differed by 0.01 e in the median, and by about 0.3 e at most, in perchlorates, where our DFT code's match a calculation with all the electrons."}, "notes": ["A Bader charge is not an oxidation state: in a salt it's usually smaller, and in an alloy it also counts how the atoms share the space.", "Our own script averages the atoms' charges, and gives any maximum of the density on a bond between two like atoms of a non-metal or metalloid to those atoms.", "The remaining notes are on the crystal's structure and ground state.", "The gap in r²SCAN is typically 20 to 30% too narrow, by our tests."], "caution": "The crystal's structure or ground state is in some doubt; see the notes after the results.", "structure": {"cell": {"a": 5.037, "c": 17.451}, "sites": [["K", "3a", 0, 0, 0], ["Sc", "3b", 0, 0, 0.5], ["C", "6c", 0, 0, 0.235], ["O", "18f", 0.0498, 0.4574, 0.9028]], "relaxed_in": "r²SCAN", "starting_structure": "a calculated one, made by putting other elements into a structure from the Materials Project or the Crystallography Open Database and relaxing it with the learned potential PET-OMat"}, "values": {"mean_charges_e": {"K": 0.89, "Sc": 2.21, "C": 2.4, "O": -1.32}, "mean_basin_volumes_Å3": {"K": 19.2, "Sc": 8.4, "C": 3.3, "O": 15.6}}, "ground_state": {"method": "r²SCAN", "program": "our DFT code", "energy_above_hull_meV_per_atom": 0, "magnetic_order": "none"}, "notes_on_the_results": {"notes": ["The remaining notes are on the crystal's structure and ground state.", "Learned potentials relaxed some other structures of this formula and put them higher, and DFT didn't calculate them, so one may still be lower."]}, "run_times": {"this_property": ["Our DFT code, r²SCAN single point with Bader charges (10 atoms, 320 k-points): 19 s on 4 vCPUs (Intel Xeon)."]}}